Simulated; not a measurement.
{"formula": "LaVON", "space_group": "P4/nmm", "property": "optical response and colour of a metal", "method": {"name": "r²SCAN", "program": "dft", "known_error": "In our tests on 21 metals, its reflectance near 633 nm missed the measured one by 4 percentage points in the median, but by 19 to 28 in copper, TiN and AuAl₂, and in an earlier test by 38 in VN."}, "notes": ["The spectrum is that of independent particles, without local fields or spin–orbit coupling. The free electrons' damping isn't calculated, but taken as 0.1 eV. The transitions between bands are smeared by 0.1 eV, and their lifetimes, which would smooth peaks and dips, are left out.", "r²SCAN misplaces the f levels of La, so the transitions from or to them are unreliable.", "The lowest plasmon is taken as the first energy at which ε₁ rises through zero with an ε₂ under 2, or under 5 if that zero is sharp. The strongest peak of energy loss can lie far higher. Over 8 eV ε₁ often grazes zero, so the plasmon can be many eV wide, and another zero could have counted. Its energy hasn't been tested against measurement."], "caution": "The crystal's structure or ground state is in some doubt; see the notes after the results.", "structure": {"origin_choice": 2, "cell": {"a": 3.916, "c": 8.622}, "sites": [["La", "2c", 0.25, 0.25, 0.3501], ["V", "2a", 0.75, 0.25, 0], ["O", "2b", 0.75, 0.25, 0.5], ["N", "2c", 0.25, 0.25, 1.0449]], "relaxed_in": "r²SCAN", "starting_structure": "a calculated one from the Open Quantum Materials Database"}, "values": {"unscreened_plasma_energy_of_free_electrons_eV": 3.27, "least_unscreened_plasma_energy_over_polarisations_eV": 0.82, "polarisation_of_plasmon_and_onset": "across c", "lowest_plasmon_eV": 10.27, "interband_onset_eV": null, "reflectance_percent": {"450 nm": 30, "550 nm": 37, "633 nm": 48, "650 nm": 49}, "permittivity_at_633_nm": {"ε1": 1.8, "ε2": 7.4}, "dip_in_reflectance": {"wavelength_nm": 450, "reflectance_percent": 30}, "interband_ε2": {"0.5 eV": 4.7, "0.75 eV": 3.3, "1 eV": 11, "1.25 eV": 8.4, "1.5 eV": 13, "2 eV": 7.1, "3 eV": 3.3, "5 eV": 3.8}, "colour_CIELAB": {"L*": 68, "a*": 7, "b*": 10, "C*": 13}, "sunlight_absorbed_by_an_opaque_piece_percent": 54, "daylight_through_a_10_nm_film_percent": 58, "width_of_hyperbolic_range_eV": 0.52, "absorption_of_a_small_sphere_in_water_um2_per_um3": {"400 to 700 nm": 27, "700 to 1350 nm": 8.7}, "mean_interband_ε2_from_800_to_2500_nm": 7.9}, "ground_state": {"method": "r²SCAN", "program": "dft", "energy_above_hull_meV_per_atom": 214, "magnetic_order": "none"}, "notes_on_the_results": {"notes": ["A reflectance is a flat surface's at normal incidence, and the colour is that of its mirror reflection in daylight. They and ε are means over polarisations. The film is free-standing, and the sunlight is AM1.5G. The sphere is far smaller than the wavelength, and a value for a range is a mean over photon energy. The dip is the lowest clear local minimum from 390 to 750 nm, and its place is only rough.", "The crystal is so anisotropic that the film is calculated from the whole tensor of ε, and not from its mean. The film's value is the daylight that passes through flat grains which are much wider than the wavelength, averaged over all their orientations, for unpolarised light that falls face on. A single crystal 10 nm thick would pass 48 to 72%, depending on its orientation. A film whose grains are far smaller than its thickness would pass 53%, by Bruggeman's effective medium. We haven't tested either model of the grains against a measured film, and grains of a size between them can give a value outside both.", "The free electrons' plasma energy is 3.27 eV (4.0 across c and 0.8 along c). The plasmon is given for light polarised across c, where the crystal conducts best. That polarisation's ε₁ first rises through zero at 2.40 eV, but with an ε₂ of 2.4 that is too damped to count as a plasmon. With such a loss a zero counts only if its width is under a fifth of its energy, and this one's width is 0.82 eV. The lowest zero that is sharp, or has little loss, is the plasmon at 10.27 eV. By axis, the lowest plasmons are: none under 8 eV (a zero at 2.40 eV is too damped) across c and 3.58 eV (a zero at 0.20 eV is too damped) along c.", "Up to 8 eV, the mean ε₂ of the transitions between bands has local peaks of 13 at 1.5 eV, 12 at 2.5 eV and 7.5 at 6.5 eV. For light polarised across c, the ε₂ of the transitions between bands is already over 1 at 0.3 eV, the lowest energy that is looked at, so no onset is given. A clear window, in which it stays under 1 just above the plasmon, is looked for only where the plasmon lies under 5 eV.", "At 633 nm, by axis, ε is −3.1 + 4.3i across c and 12 + 14i along c. Depending on the polarisation, it reflects 50% across c and 42% along c, a contrast of 8 points.", "Between 0.5 and 5 eV, a small sphere of it in water absorbs with its most prominent peak at 3.22 eV, where its cross-section for each volume is 105 μm² per μm³ and ε is −3.5 + 1.2i for the polarisation that absorbs most. The sphere's plasmon needs ε₁ near −3.5 and a small ε₂.", "From 0.3 eV, the lowest energy that is looked at, to 0.82 eV the crystal is hyperbolic: ε₁ is negative for one polarisation and positive for another, and in both larger in size than ε₂. The loss matters least at 0.48 eV, where ε is −57 + 21i across c and 10 + 1.3i along c. Its upper end is set by the negative ε₁, and just beyond it ε is −7.3 + 8.1i across c. The next widest such range is from 3.19 to 3.45 eV.", "The remaining notes are on the crystal's structure and ground state.", "The crystal's relaxation moved far from the starting structure."]}, "run_times": {"this_property": ["r²SCAN single point with independent-particle optics (8 atoms, 432 k-points, 110 bands, k·p interpolation between the k-points): 51 s on 4 vCPUs (AMD EPYC)."]}}